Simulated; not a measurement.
{"formula": "TaW", "space_group": "Pm-3m", "property": "electron–phonon coupling and superconductivity", "method": {"name": "Harmonic phonons and their coupling to the electrons by linear response in r²SCAN, without spin–orbit coupling, and then the isotropic Eliashberg equations, with an assumed μ* of 0.13, the conventional value (arXiv:cond-mat/9604124), which we take at the phonons' root mean square energy", "program": "dft", "known_error": "In our tests on 39 superconductors it gave 0.3 to 5.5 times the measured transition temperature, and typically 1.3 times, on 20 its λ was typically 1.5 times the value inferred from experiment, and a few metals that hardly superconduct, or don't, got transitions of up to 12 K."}, "notes": ["The mesh of phonons stands for a supercell 14 Å wide. The electrons' smearing of 0.4 eV, with which the phonons were calculated, can hide a weak charge-density wave. For the sums over the Fermi surface, the phonons and their coupling were interpolated onto a much denser mesh.", "Spin–orbit coupling is left out, which may matter with Ta and W.", "Our own script gets the gap at 0 K, which is Δ and not 2Δ, from the isotropic transition by Mitrović's fit, the coherence length from that gap, and the penetration depth from λ and the plasma energy, as means over directions for a crystal without defects."], "caution": "Some of these results are doubtful; see the notes after them.", "structure": {"cell": {"a": 3.227}, "sites": [["Ta", "1a", 0, 0, 0], ["W", "1b", 0.5, 0.5, 0.5]], "relaxed_in": "r²SCAN", "starting_structure": "a calculated one from the Open Quantum Materials Database"}, "values": {"electron_phonon_coupling_lambda": 0.46, "lambda_by_the_element_that_moves": {"Ta": 0.23, "W": 0.23}, "three_lowest_branches_share_of_lambda_percent": 65, "most_strongly_coupled_share_of_the_zone_that_gives_half_of_lambda_percent": 26, "superconducting_temperature_K": 0.6, "superconducting_temperature_at_other_mu_star_K": {"0.10": 1.2, "0.16": 0.26}, "superconducting_temperature_anisotropic_K": 0.76, "superconducting_temperature_by_mcmillans_formula_K": 0.73, "superconducting_temperature_by_allen_and_dynes_formula_K": 0.74, "superconducting_gap_meV": 0.091, "london_penetration_depth_nm": 30, "coherence_length_nm": 1100, "sommerfeld_coefficient_with_phonon_enhancement_mJ_per_K2_per_mol_of_formula_units": 5.6, "states_of_both_spins_at_fermi_level_per_eV_per_atom": 0.81, "plasma_energy_eV": 8.1, "root_mean_square_fermi_speed_1e6_m_per_s": 0.72, "coupling_weighted_logarithmic_mean_phonon_energy_meV": 13, "coupling_weighted_root_mean_square_phonon_energy_meV": 17, "lambda_times_mean_square_phonon_energy_meV2": 130, "phonon_energy_below_which_half_of_lambda_lies_meV": 17, "highest_phonon_energy_meV": 25}, "ground_state": {"method": "r²SCAN", "program": "dft", "energy_above_hull_meV_per_atom": 9, "magnetic_order": "none"}, "notes_on_the_results": {"notes": ["The anisotropic transition temperature is from equations that let the gap vary over the Fermi surface, and follow the density of states away from the Fermi level. At a quarter of that temperature, the middle 90% of the states at the Fermi level have gaps of 0.065 to 0.143 meV, a spread of 74% of their mean. With a transition under 1 K, that spread is unsure, and isn't among the values.", "With an eighth of the points on the mesh for the Fermi surface, λ comes out within 1%, and the transition within 0.1 K. The full mesh's density of states is within 3% of the converged one. The phonons' own mesh wasn't refined. At q = (0.5, 0, 0) and q = (0.5, 0.5, 0) in the reciprocal axes of the cell that is given, where a distortion would double the primitive cell, the phonons are merely interpolated, so an instability there could be missed.", "The remaining notes are on the crystal's structure and ground state.", "The crystal lies 9 meV per atom above another structure of this formula, one from OQMD in space group Imma."]}, "run_times": {"this_property": ["r²SCAN single point (2 atoms, 256 k-points): 3 s on 4 vCPUs (AMD EPYC 9R45).", "r²SCAN relaxation, 2 runs (2 atoms, 4 steps): 9 s (2,916 k-points) and 10 s (6,912 k-points) on 4 vCPUs (Intel Xeon).", "r²SCAN DFPT electron–phonon coupling with its ground state, Boltzmann resistivity and Eliashberg equations (2 atoms, 1,458 k-points, 54-point q-mesh, 35,152-point fine k- and q-mesh): 2.5 min on 16 vCPUs (AMD EPYC).", "Together these used 42 vCPU-minutes."]}}